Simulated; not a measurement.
{"formula": "Cs2RbAgF6", "space_group": "Fm-3m", "property": "magnetic ground state among collinear orders", "method": {"name": "r²SCAN", "program": "dft", "known_error": "On insulators without a U in our tests, it told rightly whether a magnet has a net moment or is an antiferromagnet in 124 of 135, missed measured ordered moments by 0.4 μB on average, and gave an order to 9 of 22 that really have none. Its competing phases and elements may have used any of our builds. Put on one zero, their energies agreed within 0.13 meV per atom in nine of ten, but about one magnetic run in fifty ended in another state."}, "notes": ["The moments are spins alone, and a site's is that within a sphere whose radius is about 0.4 of its atom's shortest bond."], "caution": "Some of these results are doubtful; see the notes after them.", "structure": {"cell": {"a": 9.407}, "sites": [["Cs", "8c", 0.25, 0.25, 0.25], ["Rb", "4a", 0, 0, 0], ["Ag", "4b", 0.5, 0.5, 0.5], ["F", "24e", 0.2795, 0, 0]], "relaxed_in": "r²SCAN", "starting_structure": "a calculated one from the Alexandria database"}, "values": {"magnetic_order": "antiferromagnetic", "kind_of_order_is_decided_in_this_method": true, "net_moment_μB_per_formula_unit": 0.0, "site_moments_μB": {"Ag": [0.96, -0.96], "F": [0.16, -0.16]}, "list_of_orders": [{"order": "the ground state's order (spins opposed in half of the Ag–Ag pairs at 6.65 Å)", "energy_meV_per_magnetic_atom": -4.3}, {"order": "parallel spins", "energy_meV_per_magnetic_atom": 0}, {"order": "spins opposed in 2/3 of the Ag–Ag pairs at 6.65 Å", "energy_meV_per_magnetic_atom": 0.1}, {"order": "no moments", "energy_meV_per_magnetic_atom": 708}]}, "ground_state": {"method": "r²SCAN", "program": "dft", "energy_above_hull_meV_per_atom": 0}, "notes_on_the_results": {"notes": ["By their coarse meshes of k-points, the list's energies can be several meV off.", "Spins are opposed in half of the Ag–Ag pairs at 6.65 Å and in all at 9.41 Å. The spins form alternating (111) layers, 5.4 Å apart. With its spins parallel, the net moment is 2.00 μB per formula unit, which counts the spin outside the spheres too.", "This is the lowest state found from four collinear starts. The list's distances and energies, per Ag, are from rougher runs with fewer k-points, on the structure relaxed from parallel spins. With the full k-points, and relaxed only where that promised a gain, this state lies 4.3 meV per Ag below parallel spins. Relaxing this order promised next to no gain, so its structure is the one to which the parallel start relaxed. In the list, the state at +708 is a metal.", "Without a U, the gap in r²SCAN of a compound with moments on an open d shell can be several times too narrow."]}}